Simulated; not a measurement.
{"formula": "Al5O3N3", "space_group": "Pmm2", "property": "surface energy and band edges", "of": {"face": "(0 1 1)", "terminations": ["Al, with ON at 0.31 Å beneath it as cut", "N, with Al2O at 0.36 Å beneath it as cut"]}, "method": {"name": "r²SCAN on a slab", "program": "dft"}, "notes": ["The cut breaks 9.6 Al–N (1.89 to 1.91 Å) and 3.2 Al–O (1.78 Å) bonds per nm², for the two new faces together.", "The slab's two sides differ, so its energy and stress are their means, and any pair of numbers is in the order of the terminations.", "The slab is bare and stoichiometric. A learned potential (PET-OMat) chose its cut.", "The remaining notes are on the crystal's structure and ground state.", "The gap in r²SCAN is typically 20 to 30% too narrow, by our tests."], "caution": "Some of these results are doubtful; see the notes after them.", "values": {"mean_surface_energy_J_per_m2": null, "ionisation_energy_eV": null, "electron_affinity_eV": null}, "structure": {"cell": {"a": 3.059, "b": 9.286, "c": 4.369}, "sites": [["Al", "1a", 0, 0, 0], ["Al", "2g", 0, 0.3354, 0.0098], ["Al", "2h", 0.5, 0.1653, 0.5042], ["O", "1b", 0, 0.5, 0.8452], ["O", "2h", 0.5, 0.3075, 0.2291], ["N", "1c", 0.5, 0, 0.2529], ["N", "2g", 0, 0.1696, 0.7497]], "relaxed_in": "r²SCAN", "starting_structure": "a calculated one from the Alexandria database", "slab": {"atoms": 55, "thickness_A": 19.8, "surface_cell": {"a": 3.06, "b": 10.26, "gamma": 90.0}}}, "ground_state": {"method": "r²SCAN", "program": "dft", "energy_above_hull_meV_per_atom": 117, "magnetic_order": "none"}, "notes_on_the_results": {"notes": ["As cut, the slab has an electric field inside, from a polar cut or from charge that passes between its sides, and it wasn't relaxed. Another termination of this face needn't have one. Such a field tilts a slab's levels, and makes its energy depend on its thickness. So its figures are unreliable, and none is given as a value."], "on_the_method": {"known_error": "None applies, since it gives no value."}}, "run_times": {"this_property": ["The learned potential PET-OMat, first guess at the structure, which DFT may not use (11 atoms): 10 s on 4 vCPUs (Intel Xeon).", "The learned potential PET-OMat, screening and relaxations of candidate slabs, 5 runs (at most 128 atoms): from 49 s (1 face) to 13 min (13 faces) on 16 vCPUs, summing to 21 min.", "r²SCAN single point, 20 runs: from 14 s (33 atoms, 35 k-points, cell with vacuum) to 6.3 min (110 atoms, 54 k-points, cell with vacuum) on 16 vCPUs, summing to 31 min.", "r²SCAN single point, 9 runs: from 8 s (11 atoms, 120 k-points) to 39 s (22 atoms, 96 k-points) on 4 vCPUs (Intel Xeon), summing to 2.9 min.", "r²SCAN single point, 2 runs: 31 s (11 atoms, 1,716 k-points) and 73 s (22 atoms, 945 k-points) on 4 vCPUs (AMD EPYC).", "r²SCAN relaxation in a fixed cell, 2 runs (24 k-points, cell with vacuum): 12 s (22 atoms, 5 steps) and 13 s (33 atoms, 3 steps) on 16 vCPUs (Intel Xeon).", "r²SCAN single point with band energies (33 atoms, 35 k-points, bands at 44 k-points, cell with vacuum): 12 s on 16 vCPUs (AMD EPYC).", "r²SCAN single point with band energies, 2 runs (11 atoms, bands at 1 k-point): 6 s (36 k-points) and 7 s (64 k-points) on 4 vCPUs (Intel Xeon).", "HSE06 single point, 2 runs: 10 s (11 atoms, 36 k-points) and 26 s (22 atoms, 12 k-points, cell with vacuum) on 16 vCPUs (Intel Xeon).", "Together these used 15 vCPU-hours.", "These runs were for 8 cuts of its faces together."]}}